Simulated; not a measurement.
{"formula": "BaP2TeO8", "space_group": "R32", "property": "relaxed structure and formation energy", "method": {"name": "r²SCAN", "program": "dft", "known_error": "On oxides and halides in our tests, it missed measured formation enthalpies by 0.07 eV per atom and volumes by 1% on average. Its competing phases and elements may have used any of our builds. Put on one zero, their energies agreed within 0.13 meV per atom in nine of ten, but about one magnetic run in fifty ended in another state."}, "notes": ["A learned potential took the relaxation's first steps, and DFT finished it. No distortion of lower symmetry was looked for, except any that an order of spins or orbitals brings, so the crystal may be unstable against one.", "The values with spin–orbit coupling rest on a further run, with no atom moved. All the others leave it out.", "The hull is built from a list of measured and predicted phases of these elements, in the same method. Most of those were relaxed by a learned potential and then loosely by DFT, which in a few left the potential's cell as it was.", "A label such as O1 counts that element's sites, in the structure's order.", "Our list of phases has no other structure of this formula, so none was compared.", "The gap in r²SCAN is typically 20 to 30% too narrow, by our tests.", "With spin–orbit coupling a gap in r²SCAN is usually too narrow, so it needn't be nearer the real one than the gap without."], "structure": {"cell": {"a": 4.898, "c": 23.916}, "sites": [["Ba", "3a", 0, 0, 0], ["P", "6c", 0, 0, 0.2465], ["Te", "3b", 0, 0, 0.5], ["O", "6c", 0, 0, 0.3098], ["O", "18f", 0.0156, 0.3064, 0.2251]], "relaxed_in": "r²SCAN", "before_relaxation": {"source": "a calculated one from the Alexandria database", "space_group": "R32", "cell": {"a": 4.968, "c": 24.429}, "sites": [["Ba", "3a", 0, 0, 0], ["P", "6c", 0, 0, 0.2453], ["Te", "3b", 0, 0, 0.5], ["O", "6c", 0, 0, 0.3079], ["O", "18f", 0.0217, 0.3077, 0.2244]]}}, "values": {"formation_energy_eV_per_atom": -2.254, "energy_above_hull_meV_per_atom": 79, "cohesive_energy_eV_per_atom": 5.07, "band_gap_eV": 3.55, "gap_is_direct": false, "least_direct_gap_eV": 3.7, "density_g_per_cm3": 4.56, "volume_Å3_per_atom": 13.8, "magnetic_order": "none", "formation_energy_with_spin_orbit_eV_per_atom": -2.247, "band_gap_with_spin_orbit_eV": 3.22, "least_direct_gap_with_spin_orbit_eV": 3.37, "dimensions_of_bonding": 3, "is_polar": false, "nearest_neighbours_Å": {"P–O": 1.51, "Te–O": 2.18, "Ba–O": 2.88}, "neighbours": {"Ba": "12 O (6 at 2.88 and 6 at 3.14 Å) [distorted BaO₁₂ anticuboctahedron]", "P": "4 O (1 at 1.51 and 3 at 1.55 Å)", "Te": "6 O at 2.18 Å [TeO₆ trigonal prism]", "O1": "1 P at 1.51 Å and 3 Ba at 2.88 Å", "O2": "1 P at 1.55 Å, 1 Te at 2.18 Å (P–O–Te 132°) and 1 Ba at 3.14 Å"}, "shortest_distances_of_other_pairs_Å": {"Ba–P": 3.51}, "lowest_mixture_of_other_formulas": [{"formula": "P2Te2O9", "space_group": "Cc", "share_of_atoms": 0.542, "formation_energy_eV_per_atom": -1.753, "structure_is_from": "the Materials Project"}, {"formula": "Ba2P2O7", "space_group": "Pnma", "share_of_atoms": 0.458, "formation_energy_eV_per_atom": -3.018, "structure_is_from": "the Materials Project"}], "energy_above_that_mixture_meV_per_atom": 79}, "notes_on_the_results": {"notes": ["Through its 12 O, Ba shares edges with 6 Ba and 6 P, and corners with 6 Te. Through its 4 O, P shares edges with 3 Ba, and corners with 3 Te. Through its 6 O, Te shares corners with 6 Ba and 6 P.", "The formation energy is relative to bcc Ba, black P (measured enthalpies usually start from red P or else from white P, which lies higher), trigonal Te and O₂ molecules.", "No moments survive from a start with parallel spins.", "The band gap is indirect, from the zone-boundary point k = (0.5, 0, 0.5) to a point near k = (0, 0, 0.33). The least direct gap lies at a point near k = (0, 0.15, 0.67). Here k is in the reciprocal axes of the conventional cell."]}, "run_times": {"relaxation_and_ground_state": ["The learned potential PET-MAD, first guess at the structure, which DFT may not use (12 atoms): 13 s on 4 vCPUs (AMD EPYC).", "r²SCAN single point, 3 runs (12 atoms): from 8 s (32 k-points) to 17 s (256 k-points) on 4 vCPUs (AMD EPYC), summing to 38 s.", "r²SCAN relaxation (12 atoms, 64 k-points, 7 steps): 14 s on 4 vCPUs (AMD EPYC).", "r²SCAN single point with band energies, 3 runs (12 atoms, 64 k-points): from 9 s (bands at 18 k-points) to 17 s (bands at 56 k-points) on 4 vCPUs (AMD EPYC), summing to 39 s.", "r²SCAN+SOC single point with band energies (12 atoms, 32 k-points, bands at 11 k-points): 20 s on 4 vCPUs (AMD EPYC).", "r²SCAN+SOC single point with band energies (12 atoms, 32 k-points, with a search for the band edges over many further k-points): 8 s on 16 vCPUs (AMD EPYC).", "Together these used 10 vCPU-minutes."]}}